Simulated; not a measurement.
{"formula": "FeAl2O4", "space_group": "Fd-3m", "property": "relaxed structure and ground state", "method": {"name": "rVV10", "program": "VASP 6.6.1", "in_general": "The crystal is relaxed with density functional theory in VASP, a plane-wave PAW code, using rVV10, a nonlocal van der Waals functional, with spin. DFT starts from a learned potential's guess (PET-MAD or PET-OMat) where that lies near the starting structure, and from the starting structure too where the guess goes far. A few collinear magnetic orders are tried wherever a moment survives, and the relaxation keeps the starting symmetry unless such an order lowers it. All this is at 0 K, for perfectly ordered crystals, without zero-point energy, spin–orbit coupling or a Hubbard U. VASP gives the energies, forces and stresses, and our own optimiser moves the atoms and the cell, with the stress corrected for the finite cutoff.", "caveats": ["This functional's exchange is a GGA's, which makes a magnetic insulator's gap far too narrow, or closes it. In our test rev-vdW-DF2 gave NiCl₂ 1.0 eV, where HSE06 gave 4.2.", "The ground state's runs didn't search the filling of the open d or f shell, so a state of lower energy, perhaps with a gap, may have been missed."]}, "notes": ["This functional's exchange is a GGA's, which makes a magnetic insulator's gap far too narrow, or closes it. In our test rev-vdW-DF2 gave NiCl₂ 1.0 eV, where HSE06 gave 4.2."], "caution": "Some of these results are doubtful; see the notes after them.", "values": {"volume_Å3_per_atom": 9.96, "density_g_per_cm3": 4.14, "formation_energy_eV_per_atom": -2.571, "band_gap_eV": 0.0, "magnetic_order": "antiferromagnetic", "net_spin_moment_μB_per_formula_unit": 0.0, "largest_atomic_spin_moment_μB": 3.15}, "structure": {"origin_choice": 2, "cell": {"a": 8.232}, "sites": [["Fe", "8a", 0.125, 0.125, 0.125], ["Al", "16d", 0.5, 0.5, 0.5], ["O", "32e", 0.2651, 0.2651, 0.2651]], "relaxed_in": "rVV10", "starting_structure": "a calculated one from the Materials Project", "before_relaxation": {"space_group": "Fd-3m", "origin_choice": 2, "cell": {"a": 8.127}, "sites": [["Fe", "8a", 0.125, 0.125, 0.125], ["Al", "16d", 0.5, 0.5, 0.5], ["O", "32e", 0.2652, 0.2652, 0.2652]]}}, "notes_on_the_results": {"notes": ["Relaxed FeAl₂O₄: space group Fd-3m, 14 atoms in the primitive cell, 9.96 Å³ per atom, 4.14 g/cm³", "Neighbours: Fe has 4 O at 2.00 Å [FeO₄ tetrahedron]. Al has 6 O at 1.94 Å [AlO₆ octahedron, angles 82 to 98°]. O has 3 Al at 1.94 Å and 1 Fe at 2.00 Å. The shortest Al–Al distance is 2.91 Å, Fe–Al 3.41 Å and Fe–Fe 3.56 Å.", "Formation energy: −2.571 eV per atom, from ferromagnetic bcc Fe (space group Im-3m), fcc Al (space group Fm-3m) and O₂ molecules.", "Magnetism: undecided, since the states that were compared may fill their orbitals differently. The results here are for the one that ends lowest, which is antiferromagnetic, with no net moment. Spins are opposed in all of the Fe–Fe pairs at 3.56 Å. The spins form alternating (100) layers, 2.1 Å apart. The moments within atomic spheres, whose radii are about 0.4 of each atom's shortest bond and so grow with it, are Fe ±3.15, O ±0.06 μB.", "This is the lowest state found from 20 collinear starts. On one structure close to the final one, rougher runs with fewer k-points give the states these energies in meV per Fe, by the share of Fe–Fe pairs that are opposed: this order (all at 3.56 Å and none at 5.78 Å), −38; 3/4 at 3.56 Å and half at 5.78 Å, −32; half at 3.56 Å and all at 5.78 Å, −26; half at 3.56 Å and none at 5.78 Å, −20; parallel, 0. With each relaxed and with the full k-points, this state lies 38 meV per Fe below parallel spins. The list leaves out further states, from −13.7 up.", "The starting symmetry leaves electrons in a partly filled degenerate level, so strains that split it were tried too, and led to this state. Parallel spins weren't found with it split alike, so the difference between the two isn't a coupling of spins alone, and isn't counted as one.", "That distortion strains the crystal by up to 1.4% and shifts atoms by up to 0.02 Å, which is averaged out in the structure above.", "Band gap (rVV10): none, or under 0.05 eV, as the valence and conduction bands touch or nearly do. They are at most 0.01 eV apart, and the search goes no further. The density of states at the Fermi level, averaged over about 0.1 eV, is 0.46 per eV per atom."]}, "run_times": {"this_calculation": ["VASP, rVV10 single point, 23 runs (14 atoms): from 41 s (5×5×5 k-mesh, spin-polarised, light settings) to 3.4 min (7×7×7 k-mesh, spin-polarised) on 16 vCPUs, summing to 35 min.", "VASP, rVV10 single point, 7 runs (28 atoms, 64 k-points, spin-polarised, light settings): 1.7 to 4.5 min each on 32 vCPUs, summing to 22 min.", "The learned potential PET-OMat, finite-difference Hessian to precondition DFT's relaxation, 5 runs (14 atoms): 10 to 13 s each on 4 vCPUs (Intel Xeon), summing to 58 s.", "VASP, rVV10 relaxation, 5 runs (14 atoms, spin-polarised): from 6.5 min (5×5×5 k-mesh, 3 steps) to 13 min (5×5×5 k-mesh, 5 steps) on 16 vCPUs, summing to 46 min.", "VASP, rVV10 single point with band energies (14 atoms, 7×7×7 k-mesh, bands at 95 k-points, spin-polarised): 3.6 min on 16 vCPUs (AMD EPYC).", "Together these used 35 vCPU-hours."]}}